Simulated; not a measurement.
{"formula": "SrCu3", "space_group": "P6_3/mmc", "property": "electric field gradients and quadrupole couplings", "method": {"name": "r²SCAN", "program": "dft", "known_error": "In our tests on 74 crystals, 83 quadrupole couplings of various elements lay typically 10% from the measured ones, and within 25% four times in five, though small ones can be far off."}, "notes": ["The gradients are for atoms at rest. Vzz is the tensor's principal value of largest size. A coupling is the size of eQVzz/h, for the isotope's tabulated quadrupole moment Q (Stone, IAEA, INDC(NDS)-0833, 2021). A site's number counts its element's sites in the structure's order."], "caution": "Some of these results are doubtful; see the notes after them.", "structure": {"cell": {"a": 4.174, "c": 10.461}, "sites": [["Sr", "2c", "1/3", "2/3", 0.25], ["Cu", "2a", 0, 0, 0], ["Cu", "4f", "1/3", "2/3", 0.535]], "relaxed_in": "r²SCAN", "starting_structure": "a calculated one from the Alexandria database"}, "values": {"sites": {"Sr": {"Vzz_1e21_V_per_m2": -7.41, "asymmetry": 0.0, "isotope": "87Sr", "quadrupole_coupling_size_MHz": 54.6, "highest_NQR_line_MHz": 9.1}, "Cu1": {"Vzz_1e21_V_per_m2": 4.31, "asymmetry": 0.0, "Vzz_axis": "along c", "isotope": "63Cu", "quadrupole_coupling_size_MHz": 22.9, "highest_NQR_line_MHz": 11.5}, "Cu2": {"Vzz_1e21_V_per_m2": 5.45, "asymmetry": 0.0, "Vzz_axis": "along c", "isotope": "63Cu", "quadrupole_coupling_size_MHz": 29.0, "highest_NQR_line_MHz": 14.5}}}, "ground_state": {"method": "r²SCAN", "program": "dft", "energy_above_hull_meV_per_atom": 0, "magnetic_order": "none"}, "notes_on_the_results": {"notes": ["By Löwdin's projections, Cu1's d orbitals hold 9.79 electrons, and dxy + dx²−y² − (dxz + dyz)/2 − dz² is −0.03, with z along the axis of Vzz; Cu2's d orbitals hold 9.79 electrons, and dxy + dx²−y² − (dxz + dyz)/2 − dz² is −0.02, with z along the axis of Vzz. These counts move charge from anions to cations, so they compare only between sites with like neighbours, and to about 0.03 electron. A positive imbalance makes Vzz more positive, but uneven p orbitals, which aren't counted, often outweigh it.", "At Sr, a coarser mesh of k-points may change the gradient by up to a quarter, or by 0.04 × 10²¹ V/m² where it is small."]}, "run_times": {"this_property": ["r²SCAN single point with electric field gradients (8 atoms, 3,200 k-points): 13 s on 16 vCPUs (AMD EPYC).", "r²SCAN single point with electric field gradients (8 atoms, 1,350 k-points): 21 s on 4 vCPUs (AMD EPYC).", "r²SCAN single point (8 atoms, 720 k-points): 17 s on 4 vCPUs (AMD EPYC).", "Together these used 6.0 vCPU-minutes."]}}